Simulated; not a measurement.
{"formula": "C9H17NO3", "space_group": "P2_1", "property": "Bader charges", "method": {"name": "r²SCAN+rVV10, with Bader's analysis of the density", "program": "our DFT code", "known_error": "In our tests on over 100 crystals, our DFT code's and VASP's mean charges of an element differed by 0.01 e in the median, and by about 0.3 e at most, in perchlorates, where our DFT code's match a calculation with all the electrons."}, "notes": ["Sites are numbered by element in the order of the structure's list, and are given only where an element's atoms differ by 0.05 e or more.", "A Bader charge is not an oxidation state: in a salt it's usually smaller, and in an alloy it also counts how the atoms share the space.", "Our own script averages the atoms' charges, and gives any maximum of the density on a bond between two like atoms of a non-metal or metalloid to those atoms.", "The remaining notes are on the crystal's structure and ground state.", "In a crystal of molecules, the gap in r²SCAN+rVV10 was typically 35 to 45% narrower than by G₀W₀ in our tests."], "values": {"mean_charges_e": {"C": 0.39, "H": 0.09, "O": -1.26, "N": -1.3}, "charges_of_unlike_sites_e": {"C1": 1.66, "C2": -0.02, "C3": 0.03, "C4": 0.0, "C5": -0.03, "C6": 0.4, "C7": -0.01, "C8": 1.51, "C9": -0.02, "H1": 0.02, "H2": 0.03, "H3": 0.03, "H4": 0.66, "H5": 0.03, "H6": 0.0, "H7": 0.02, "H8": 0.03, "H9": 0.03, "H10": 0.48, "H11": 0.06, "H12": 0.03, "H13": 0.03, "H14": 0.05, "H15": 0.04, "H16": 0.0, "H17": 0.03}, "mean_basin_volumes_Å3": {"C": 7.8, "H": 6.1, "O": 16.8, "N": 12.7}}, "structure": {"cell": {"a": 5.818, "b": 10.959, "c": 7.608, "beta": 85.69}, "sites": [["C", "2a", -0.0176, 0, 0.1345], ["C", "2a", 0.1501, 0.0152, 0.651], ["C", "2a", 0.2125, 0.7019, 0.9132], ["C", "2a", 0.231, 0.5632, 0.9188], ["C", "2a", 0.3086, 0.1945, 0.479], ["C", "2a", 0.3598, 0.0974, 0.6145], ["C", "2a", 0.4189, 0.7652, 0.9888], ["C", "2a", 0.4323, 0.7313, 0.1803], ["C", "2a", 0.4323, 0.5212, 0.4526], ["H", "2a", -0.0014, 0.5694, 0.3], ["H", "2a", 0.1084, 0.9695, 0.5301], ["H", "2a", 0.0528, 0.7309, 0.9861], ["H", "2a", 0.0917, 0.8521, 0.2431], ["H", "2a", 0.1576, 0.2483, 0.5239], ["H", "2a", 0.1833, 0.9454, 0.7486], ["H", "2a", 0.2017, 0.7313, 0.7765], ["H", "2a", 0.2754, 0.1495, 0.3554], ["H", "2a", 0.2529, 0.5327, 0.054], ["H", "2a", 0.2996, 0.124, 0.8923], ["H", "2a", 0.382, 0.5302, 0.8392], ["H", "2a", 0.2854, 0.5792, 0.4923], ["H", "2a", 0.4553, 0.2557, 0.4558], ["H", "2a", 0.397, 0.8642, 0.9828], ["H", "2a", 0.4217, 0.2403, 0.0877], ["H", "2a", 0.382, 0.4582, 0.3508], ["H", "2a", 0.5237, -0.0333, 0.4346], ["O", "2a", 0.0588, 0.3965, 0.7822], ["O", "2a", 0.1774, 0.0401, 0.0991], ["O", "2a", 0.287, 0.7707, 0.2963], ["N", "2a", 0.4009, 0.1538, 0.7858]], "relaxed_in": "r²SCAN+rVV10", "starting_structure": "a measured one from the Crystallography Open Database"}, "ground_state": {"method": "r²SCAN+rVV10", "program": "our DFT code", "energy_above_hull_meV_per_atom": 79, "magnetic_order": "none"}, "notes_on_the_results": {"notes": ["The basins leave out 2% of the cell, where the density is under 0.001 electrons per bohr³.", "The remaining notes are on the crystal's structure and ground state.", "Its volume ends 8% smaller than in the measured structure from which it began. The calculation leaves out thermal and zero-point expansion."]}, "run_times": {"this_property": ["Our DFT code, r²SCAN+rVV10 single point with Bader charges (60 atoms, 84 k-points): 39 s on 16 vCPUs (Intel Xeon)."]}}